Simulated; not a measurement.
{"title": "XeF₂ breaking its Xe–F bond, on bare CoSi₂(111), ending in a Si–Co–Si trilayer", "sort": "an etchant's dissociation", "process": "chemical etching, by neutral molecules or atoms in a vacuum, with no ions, light or solvent", "equation": "the surface + XeF₂(g) → F (on 1 Si) + XeF (on 1 Si)", "notation": "A star marks an atom that is bound to the rest of the solid, a dot a dangling bond, and (g) one molecule or atom in the gas.", "surface": "bare CoSi₂(111), ending in a Si–Co–Si trilayer.", "molecules": ["XeF₂, xenon difluoride"], "series": [{"series": "A molecule breaks one of its bonds on a bare surface (the surface: bare CoSi₂(111), ending in a Si–Co–Si trilayer)", "what_changes": "the etchant", "here": "XeF₂"}, {"series": "A molecule breaks one of its bonds on a bare surface (the etchant: XeF₂)", "what_changes": "the surface and its site", "here": "bare CoSi₂(111), ending in a Si–Co–Si trilayer"}], "method": {"slab": "The slab was cut from the bulk crystal, with 3 Si–Co–Si trilayers. The lowest is held at the bulk's places. For this record DFT relaxed all but the 27 held atoms of the slab's 81 (Co₂₇Si₅₄), in a periodic cell of 11.26 by 11.26 Å at 120° (1.10 nm²) that is 27.5 Å high.", "dft": "Plane-wave PAW DFT, with a cutoff of 570 eV (around which the plane waves fade out), a 3×3 mesh of k-points shifted from Γ by 0.5 and 0.5 of a step, Gaussian smearing of 0.2 eV and a dipole correction. Each gas is one molecule in a box, at the same cutoff. Structures were converged on r²SCAN+rVV10's own forces, to 0.03 eV/Å unless a doubt says otherwise, by our optimiser, in which a learned potential only chooses the next point. Each energy is then a single point with a search for lower electronic states, magnetic ones included. The values in rev-vdW-DF2 and RPBE are such single points on r²SCAN+rVV10's structures, and not those methods' own minima or saddles. RPBE has no dispersion term, so can put a state that dispersion binds, as it does a large adsorbed molecule, far too high.", "search": "Paths were searched with the potential PET-MAD (PET-MAD-S 1.6, learned from r²SCAN without spin), with D3(BJ) added. From 2 choices of reacting atoms it relaxed 80 poses with the bonds half made, tried to climb from 16 of them to saddles, and drove the bonds from 10 other starts, and found 10 paths, repeats included. The choices were of these sorts: with only F drawn to Si; with only F drawn to Co. One of the lowest paths was then tried in DFT. A lower path, or another reaction altogether, may exist. Any barrier between the gas and the path's start wasn't searched for in DFT. Beside those counts, a second search from 32 new starts, with another learned potential, offered DFT no further path. The lowest product was sought from poses of the whole gas, and then by 394 relaxations in another learned potential, with the fragments set down at random sites or as in like cases' products. DFT relaxed 10 of the forms that those searches gave. The times that are listed leave out those searches' runs on the potentials.", "zero_point_terms": "They are harmonic, from the vibrations of 10 atoms at and around the reacting bonds, with all the others held."}, "known_errors": ["This sort of step hasn't been checked against measurements. Where 17 saddles from the same search were set against experiments, mostly for small molecules on silicon and metals, r²SCAN+rVV10's energy from the gas was off by 0.38 eV on average (70% of their mean size), and too low in 16. In a related check of 14 measured bonds of H, O, Cl and I atoms to metals, r²SCAN+rVV10 overbound by a mean 12% (28% in the four with a halogen), where RPBE erred by 5%.", "In a random 44 steps with a whole barrier, a harder search from another seed moved that by a mean 0.04 eV (3%), and lowered no highest saddle by over 0.05 eV, but in two it found only a barrier 0.3 or 0.5 eV (5 or 48%) higher. Of eight with a partial or stray path, it lowered one by 1.05 eV (75% of those barriers' mean). Of 11 with no barrier, it gave a saddle in one. ", "Energies are electronic ones, extrapolated to no smearing, with no zero-point, thermal or entropy terms and no spin–orbit coupling. They hold for this slab and coverage, and the slab's size wasn't varied for this case."], "reacting_bonds": {"mechanism_searched": "One Xe–F bond parts. The halves were drawn towards open atoms of the surface, but are free to end anywhere, or to part further.", "site_and_mechanism": "with only F drawn to Si", "bonds_to_break": ["F83–Xe82"], "pairs_that_the_search_drew_together": ["Si73–F83"]}, "outcome": "No barrier was found along this path. DFT followed it downhill to the reacted state. It starts 0.14 eV below the reactants apart, with the gas's nearest atom 3.3 Å from one of the surface's.", "values": [{"quantity": "barrier from the path's start to its end", "definition": "No saddle was found, in r²SCAN+rVV10. The other methods didn't test that.", "eV": {"r²SCAN+rVV10": 0.0}}, {"quantity": "reaction energy", "definition": "The energy of the path's end less that of the reactants apart. It's negative where the step releases energy. The product is the minimum in which this path ends, and may not be the lowest.", "eV": {"r²SCAN+rVV10": -3.13, "rev-vdW-DF2": -2.7, "RPBE": -2.11}, "agreement": "The slab's 2 methods with dispersion agree on the sign, and span 0.43 eV, or 14% of r²SCAN+rVV10's value. RPBE, without dispersion, has the same sign as r²SCAN+rVV10.", "zero_point_term_to_add_eV": {"r²SCAN+rVV10": 0.02}}], "notes": ["A separate search over sites and conformers found no product of this equation alone that lies more than 0.05 eV below this path's."], "states": {"about": "All of these are r²SCAN+rVV10's, unless a key names another method. An atom's number is its place in the cell, and a bonded neighbour is any atom within about 1.3 times the sum of the covalent radii, which at a saddle can be a mere contact. Energies count from the surface before the step, with any arriving gas far away. Bader's charges are left out where their basins were doubtful, and on a slab with covalent bonds between like atoms, where their signs can mislead. Löwdin's are on another scale, and are too positive by the electrons that their orbitals miss, as their mean shows. Where a molecule has no bound empty level, its LUMO is a state of its box. The dipole is the whole cell's, and is positive where its positive end is on top.", "in_order": [{"state": "the surface before the step", "is": "a minimum", "bonded_neighbours_Å": {"Si73": "Co65 2.26, Co68 2.26, Co64 2.27, Si56 2.60, Si61 2.60, Si55 2.61"}, "loewdin_charges_e": {"Si73": -0.08, "mean of all atoms": 0.12}, "work_function_eV": 5.33, "dipole_e_Å": -0.06}, {"state": "the arriving gas", "is": "a molecule of XeF₂", "lengths_Å": {"F83–Xe82": 1.99}, "bonded_neighbours_Å": {"Xe82": "F83 1.99, F84 1.99", "F83": "Xe82 1.99"}, "loewdin_charges_e": {"Xe82": 1.22, "F83": -0.52, "mean of all atoms": 0.06}, "homo_lumo_gap_eV": {"r²SCAN+rVV10": 4.71}}, {"state": "the path's start", "is": "no minimum, but the point from which DFT's free relaxation began, as the potential's search placed it", "energy_eV": -0.14, "lengths_Å": {"F83–Xe82": 2.01, "Si73–F83": 3.32}}, {"state": "the path's end", "is": "a minimum", "energy_eV": -3.13, "lengths_Å": {"F83–Xe82": 3.64, "Si73–F83": 1.61}, "bonded_neighbours_Å": {"Si73": "F83 1.61, Co68 2.29, Co64 2.31, Co65 2.31, Si61 2.55, Si55 2.57, Si56 2.57", "Xe82": "F84 2.16, Si79 2.68", "F83": "Si73 1.61"}, "loewdin_charges_e": {"Si73": 0.59, "Xe82": 0.74, "F83": -0.46, "mean of all atoms": 0.11}, "work_function_eV": 6.65, "dipole_e_Å": -0.89, "other_bonds_since_the_reactants": "Si79–Xe82 formed"}]}, "structures": {"about": "Positions in Å of the reacting groups and the atoms that hold them, with the vacuum along +z. The minima and saddles are r²SCAN+rVV10's. The slab is periodic in its plane, so two bonded atoms may be printed a cell apart.", "the path's start": "Si55 1.88 7.58 12.14; Si56 0.01 10.83 12.14; Si61 -1.87 7.58 12.14; Co64 0.01 6.50 12.93; Co65 -1.87 9.75 12.93; Co68 1.88 9.74 12.94; Si73 0.00 8.66 13.60; Si79 -3.75 8.66 13.59; Xe82 -1.37 9.17 18.73; F83 -0.87 8.94 16.80; F84 -1.87 9.40 20.65", "the path's end": "Si55 1.90 7.56 12.17; Si56 0.02 10.84 12.14; Si61 -1.87 7.55 12.19; Co64 0.01 6.46 12.81; Co65 -1.88 9.76 12.73; Co68 1.90 9.75 12.80; Si73 0.00 8.66 13.51; Si79 -3.75 8.67 13.50; Xe82 -3.56 8.79 16.17; F83 -0.07 8.69 15.11; F84 -3.40 8.95 18.32"}, "run_times": ["search for the step's paths with the learned potential PET-MAD and D3(BJ) (84 atoms): 759 s on 16 vCPUs (Intel Xeon).", "starts for a second search with the learned potential PET-MAD and D3(BJ) (84 atoms): 267 s on 8 vCPUs (AMD EPYC).", "searches for saddles and their ends with a learned potential, and not DFT (84 atoms): 24 s on one shared H100.", "r²SCAN+rVV10 relaxation, with the learned potential PET-MAD choosing the steps, 11 runs (81 to 84 atoms): 149 to 1,341 s each on 16 vCPUs (AMD EPYC 9755, Intel Xeon 6975P-C, Intel Xeon Platinum 8375C, Intel Xeon Platinum 8488C).", "r²SCAN+rVV10 single point, with a search for lower electronic states, 13 runs (81 to 84 atoms): 534 to 1,471 s each on 16 vCPUs (AMD EPYC, AMD EPYC 9755, Intel Xeon, Intel Xeon 6975P-C).", "r²SCAN+rVV10 relaxation of a molecule in the DFT code, with the learned potential PET-MAD choosing the steps (3 atoms): 23 s on 8 vCPUs (AMD EPYC).", "r²SCAN+rVV10 single point of a molecule in the DFT code, with a search for lower electronic states (3 atoms): 21 s on 8 vCPUs (AMD EPYC).", "r²SCAN+rVV10 search for saddles and their ends in the DFT code, with the learned potential PET-MAD choosing the steps (84 atoms): 739 s on 16 vCPUs (AMD EPYC).", "rev-vdW-DF2 single point of a molecule in the DFT code, with a search for lower electronic states (3 atoms): 26 s on 8 vCPUs (Intel Xeon).", "RPBE single point of a molecule in the DFT code, with a search for lower electronic states (3 atoms): 15 s on 8 vCPUs (Intel Xeon).", "rev-vdW-DF2 single point, with a search for lower electronic states, 2 runs (81 to 84 atoms): 321 to 591 s each on 16 vCPUs (Intel Xeon).", "RPBE single point, with a search for lower electronic states, 2 runs (81 to 84 atoms): 227 to 566 s each on 16 vCPUs (AMD EPYC, Intel Xeon).", "r²SCAN+rVV10 force constants by finite differences in the DFT code, 2 runs (81 to 84 atoms): 1,528 to 1,680 s each on 16 vCPUs (AMD EPYC).", "r²SCAN+rVV10 force constants by finite differences in the DFT code (3 atoms): 111 s on 8 vCPUs (Intel Xeon)."]}